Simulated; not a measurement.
{"formula": "La6FeGe2S14", "space_group": "P3", "property": "surface energy and band edges", "of": {"face": "(1 0 -1 0)", "terminations": ["S, with S at 0.61 Å, La at 1.14 Å, GeS at 1.32 Å, LaS at 2.19 Å, S at 2.89 Å, La at 3.19 Å, S at 3.34 Å, S at 3.55 Å and Fe at 4.32 Å beneath it as cut", "S, with S at 0.58 Å, La at 1.11 Å, GeS at 1.30 Å, LaS at 2.18 Å, S at 2.86 Å, La at 3.17 Å, S at 3.33 Å, S at 3.56 Å and Fe at 4.26 Å beneath it as cut"]}, "method": {"name": "r²SCAN on a slab, with HSE06 for the band edges that are marked so", "program": "dft", "known_error": "Magnets with a gap are untested, and on ten faces of other crystals ionisation energies were on average 0.8 eV too low in r²SCAN and 0.4 eV off in HSE06, and up to 1.7 and 1.1 too low."}, "notes": ["The slab was started in the crystal's magnetic order, and no other was tried at the face.", "The moments are sizes, for each element's outermost atoms, however deep those lie. Each is within a sphere whose radius is about 0.4 of its atom's shortest bond, so a change in that bond at the face changes the value by that alone.", "The cut breaks 13.2 La–S (2.95 to 3.11 Å) bonds per nm², for the two new faces together.", "The slab's two sides differ, so its energy and stress are their means, and any pair of numbers is in the order of the terminations.", "The slab's atoms weren't shaken in DFT, so any distortion that orders the orbitals at the face may have been missed. In our tests with a U on six faces whose ions have a choice of orbitals, shaking lowered two surface energies, by 12 and 23%.", "The slab is bare and stoichiometric. A learned potential (PET-OMat) chose its cut and starting positions, from which r²SCAN relaxed it, with its middle held. A reconstruction may have been missed.", "The remaining notes are on the crystal's structure and ground state.", "r²SCAN can choose the wrong magnetic order, or give one to a crystal that really has none."], "caution": "The crystal's structure or ground state is in some doubt; see the notes after the results.", "structure": {"cell": {"a": 10.355, "c": 5.854}, "sites": [["La", "3d", 0.1264, 0.3551, 0], ["La", "3d", 0.356, 0.2306, 0.4972], ["Fe", "1a", 0, 0, 0.7313], ["Ge", "1b", "1/3", "2/3", 0.585], ["Ge", "1c", "2/3", "1/3", 0.0785], ["S", "1b", "1/3", "2/3", 0.2126], ["S", "1c", "2/3", "1/3", 0.7066], ["S", "3d", 0.0837, 0.2403, 0.4973], ["S", "3d", 0.1075, 0.5853, 0.732], ["S", "3d", 0.2403, 0.1541, 0.9681], ["S", "3d", 0.5207, 0.1079, 0.2267]], "relaxed_in": "r²SCAN", "starting_structure": "a guess, made by putting other elements into another crystal's structure, and relaxing or resizing it with learned potentials", "slab": {"atoms": 69, "thickness_A": 26.9, "surface_cell": {"a": 5.85, "b": 10.36, "gamma": 90.0}}}, "values": {"mean_surface_energy_J_per_m2": 0.63, "ionisation_energy_eV": [4.98, 5.07], "electron_affinity_eV": [4.16, 4.25], "ionisation_energy_hse06_eV": [6.05, 6.14], "electron_affinity_hse06_eV": [3.45, 3.54], "mean_tensile_surface_stress_averaged_over_directions_N_per_m": 1.1, "outer_atoms_move_out_from_slab_middle_A": [{"S": -0.07}, {"S": -0.04}], "moment_within_spheres_of_topmost_atoms_μB": [{"Fe": 3.43}, {"Fe": 3.37}], "their_moment_within_spheres_in_the_crystal_μB": [{"Fe": 3.46}, {"Fe": 3.46}]}, "ground_state": {"method": "r²SCAN", "program": "dft", "energy_above_hull_meV_per_atom": 0, "magnetic_order": "ferromagnetic", "kind_of_order_is_decided_in_this_method": false}, "notes_on_the_results": {"notes": ["Another cut of this face gives 0.66 J/m², as the mean of its two sides.", "The remaining notes are on the crystal's structure and ground state.", "The magnetic order is undecided, since the lowest states are too close to rank with confidence.", "A distortion to a lower symmetry strains the crystal by up to 0.5% and shifts atoms by up to 0.04 Å, which is averaged out in the structure that is given.", "Without a U, the gap in r²SCAN of a compound with moments on an open d shell can be several times too narrow."]}, "run_times": {"this_property": ["The learned potential PET-OMat, first guess at the structure, which DFT may not use (23 atoms): 8 s on 4 vCPUs (AMD EPYC).", "The learned potential PET-OMat, screening and relaxations of candidate slabs, 5 runs: from 59 s (at most 96 atoms, 1 face) to 5.0 min (at most 96 atoms, 12 faces) on 16 vCPUs, summing to 13 min.", "r²SCAN single point, 25 runs (spin-polarised): from 60 s (46 atoms, 36 k-points) to 41 min (138 atoms, 9 k-points, cell with vacuum) on 16 vCPUs, summing to 3.6 h.", "r²SCAN single point, 7 runs (spin-polarised): from 5.8 min (46 atoms, 240 k-points) to 41 min (138 atoms, 24 k-points, cell with vacuum) on 32 vCPUs (Intel Xeon), summing to 2.8 h.", "r²SCAN relaxation in a fixed cell, 4 runs (spin-polarised, cell with vacuum): from 4.1 min (92 atoms, 6 k-points, 6 steps) to 13 min (92 atoms, 6 k-points, 10 steps) on 16 vCPUs, summing to 33 min.", "r²SCAN relaxation in a fixed cell, 2 runs (138 atoms, 6 k-points, spin-polarised, cell with vacuum): 13 min (6 steps) and 16 min (7 steps) on 32 vCPUs (Intel Xeon).", "r²SCAN relaxation in a fixed cell, unfinished (138 atoms, 12 k-points, spin-polarised, cell with vacuum): 11 h on 32 vCPUs (Intel Xeon).", "r²SCAN single point with band energies, 4 runs (spin-polarised): from 9 s (23 atoms, 12 k-points, bands at 1 k-point) to 23 min (138 atoms, 9 k-points, bands at 14 k-points, cell with vacuum) on 16 vCPUs, summing to 35 min.", "HSE06 single point with band energies (23 atoms, 12 k-points, bands at 4 k-points, spin-polarised): 90 s on 16 vCPUs (AMD EPYC).", "HSE06 single point (46 atoms, 6 k-points, spin-polarised, cell with vacuum): 13 min on 16 vCPUs (Intel Xeon).", "HSE06 single point (92 atoms, 4 k-points, spin-polarised, cell with vacuum): 29 min on 32 vCPUs (Intel Xeon).", "Together these used 571 vCPU-hours.", "These runs were for 8 cuts of its faces together."]}}